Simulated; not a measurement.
{"formula": "Cu2V2O7", "space_group": "Fdd2", "property": "core-level shift in X-ray photoemission", "of": {"line": "O 1s", "reference": "IrO₂, in space group 136"}, "method": {"name": "r²SCAN without spin–orbit coupling, with a core electron taken out of one atom in a supercell of 66 atoms, and the valence electrons relaxed (ΔSCF). Our own script subtracts the reference crystal's result", "program": "VASP 6.6.1, with our DFT code and pydefect 0.10.1 for a charged supercell's images", "known_error": "Our only tests on magnets were ten lines of Fe, Co, Ni, NiO, Co₃Sn₂S₂, CuBi₂O₄ and VN (to which r²SCAN gives moments), of which divalent Cu's lay 1.5 eV below the measured one, and the others from 0.7 below to 0.4 above, while in ionic oxides without moments most lines were about 1 eV too high."}, "notes": ["The spins were started in the crystal's antiferromagnetic order. The reference, IrO₂, is calculated with no moments allowed, so any shift includes what the moments themselves do.", "The hole leaves the supercell charged. The screening part includes a correction of +0.42 eV for its periodic images, with the electrons' permittivity of 4.9 to 5.6 that our DFT code gives in PBEsol+U.", "Counted from the valence band's top, as the known error's measurements of such crystals are too, a shift tells as much of that top as of the atom's charge. Counted from the Fermi level, as most spectra are, the line would lie higher by up to that top's real distance from the conduction band. The top is r²SCAN's, whose error differs between kinds of state, so a small shift between two crystals with unlike tops may be the functional's.", "The sites of O are numbered as the structure lists them, and a value without a site is the mean over its atoms.", "A positive shift is a higher binding energy than the reference's. The initial-state part is from the level's depth in the ground state, and the screening part is positive where the hole is screened less well than in the reference. Satellites, vibrations and surfaces are left out.", "The level's depth is from the crystal's own cell, and the screening part from two runs of the supercell with the same settings, with the hole and without. There the hole's atom is a species of its own, and the others may have softer PAW files.", "The reference was calculated at its measured structure.", "The remaining notes are on the crystal's structure and ground state.", "A real form can lie above another if it is made at high pressure or temperature. DFT can also misrank two forms, as r²SCAN puts rutile above anatase, and hcp Co above bcc.", "r²SCAN can choose the wrong magnetic order, or give one to a crystal that really has none."], "caution": "The crystal's structure or ground state is in some doubt; see the notes after the results.", "structure": {"cell": {"a": 8.594, "b": 20.524, "c": 6.371}, "sites": [["Cu", "16b", 0.1184, 0.0851, 0], ["V", "16b", 0.0958, 0.3002, 0.7309], ["O", "8a", 0, 0, 0.3985], ["O", "16b", 0.0562, 0.248, 0.2713], ["O", "16b", 0.0586, 0.3563, 0.5279], ["O", "16b", 0.0987, 0.0883, 0.7036]], "relaxed_in": "r²SCAN", "starting_structure": "a measured one from the Crystallography Open Database"}, "values": {"binding_energy_from_the_valence_band_top_eV": 528.58, "binding_energy_shift_eV": -1.42, "initial_state_part_eV": -2.36, "screening_part_eV": 0.94, "binding_energy_from_the_valence_band_top_by_site_eV": {"O1": 528.85, "O2": 528.48, "O3": 528.67, "O4": 528.45}, "binding_energy_shift_by_site_eV": {"O1": -1.15, "O2": -1.52, "O3": -1.33, "O4": -1.55}, "initial_state_part_by_site_eV": {"O1": -2.15, "O2": -2.43, "O3": -2.31, "O4": -2.46}, "screening_part_by_site_eV": {"O1": 1.0, "O2": 0.91, "O3": 0.98, "O4": 0.91}, "counted_from": "the valence band's top", "reference_counted_from": "the Fermi level"}, "ground_state": {"method": "r²SCAN", "program": "our DFT code", "energy_above_hull_meV_per_atom": 8, "magnetic_order": "antiferromagnetic"}, "notes_on_the_results": {"notes": ["The remaining notes are on the crystal's structure and ground state.", "The crystal lies 8 meV per atom above another structure of this formula, a measured one (COD 9009357) in space group C2/c.", "Without a U, the gap in r²SCAN of a compound with moments on an open d shell can be several times too narrow."]}, "run_times": {"this_property": ["Our DFT code, PBEsol+U DFPT permittivity and Born charges with their ground state (22 atoms, 72 k-points, 72-point k-mesh for the field's response in a reduced basis, spin-polarised): 4.0 min on 16 vCPUs (AMD EPYC).", "pydefect, image-charge correction: 1 s on 4 vCPUs (AMD EPYC).", "Its runs, timed or not, include those on its reference."]}}